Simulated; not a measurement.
{"formula": "La3MgAg4", "space_group": "P4/mmm", "property": "magnetic ground state among collinear orders", "method": {"name": "r²SCAN", "program": "dft", "known_error": "On metals with no moment on V to Ni or in an f shell in our tests, it told rightly whether a magnet has a net moment or is an antiferromagnet in 4 of 7, gave moments to 7 of 18 that have no magnetic order, and made weak magnets' moments several times too large. Its competing phases and elements may have used any of our builds. Put on one zero, their energies agreed within 0.13 meV per atom in nine of ten, but about one magnetic run in fifty ended in another state."}, "notes": ["The moments are spins alone, and a site's is that within a sphere whose radius is about 0.4 of its atom's shortest bond.", "A label such as La1 counts that element's sites, in the structure's order.", "The polarisation is averaged over about 0.1 eV."], "caution": "Some of these results are doubtful; see the notes after them.", "values": {"magnetic_order": "ferromagnetic", "kind_of_order_is_decided_in_this_method": false, "net_moment_μB_per_formula_unit": 0.21, "magnetisation_T": 0.012, "site_moments_μB": {"La1": -0.06, "La2": 0.08}, "spin_polarisation_at_fermi_level_percent": 8, "list_of_orders": [{"order": "weak moments", "energy_meV_per_magnetic_atom": 0}, {"order": "no moments", "energy_meV_per_magnetic_atom": 2.1}]}, "structure": {"cell": {"a": 3.643, "c": 15.261}, "sites": [["La", "1a", 0, 0, 0], ["La", "2g", 0, 0, 0.2665], ["Mg", "1b", 0, 0, 0.5], ["Ag", "2h", 0.5, 0.5, 0.1326], ["Ag", "2h", 0.5, 0.5, 0.4037]], "relaxed_in": "r²SCAN", "starting_structure": "a calculated one from the Alexandria database"}, "ground_state": {"method": "r²SCAN", "program": "dft", "energy_above_hull_meV_per_atom": 69}, "notes_on_the_results": {"notes": ["By their coarse meshes of k-points, the list's energies can be several meV off.", "The magnetic order is undecided, since the lowest states are too close to rank with confidence. The values are for one of them. DFT often gives a metal weak moments that the real one lacks, so this one's may not be real.", "No state is clearly lower than this one, of those found from seven collinear starts. The list's distances and energies, per La, are from rougher runs with fewer k-points, on the structure relaxed from parallel spins. With the full k-points, and relaxed only where that promised a gain, the best other state, which has no moments, lies 1.0 meV per La higher. One rougher run, whose opposed spins are slight within the atomic spheres, ended 0.7 meV per La above parallel spins, and isn't counted among the other states."]}}